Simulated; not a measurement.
{"formula": "VO2", "space_group": "P4/ncc", "property": "lattice thermal conductivity", "of": {"temperature_K": 600}, "method": {"name": "the phonons' Boltzmann equation with three-phonon, four-phonon and isotope scattering but none by spins, and wave-like tunnelling between branches, on forces from r²SCAN+U", "program": "The DFT code, phono3py 4.13 and FourPhonon 1.3, with our own scripts for the force constants", "known_error": "In our test of r²SCAN near 300 K on 44 crystals that are bonded in three dimensions, it lay typically 13% above single crystals' measured values and 50% above polycrystals', and one in ten was off by a factor of 2. None of those was a metal or a magnet, or held hydrogen."}, "notes": ["The conductivity is a mean over directions, for the perfect lattice as it is at 0 K, whether or not that survives to this temperature.", "The force constants were fitted to the forces in 28 randomly displaced supercells, with Born charges found by perturbation theory with PBEsol+U, on the crystal as relaxed in that, with a U of 2.4 eV on V.", "The forces are those of the antiferromagnetic state that was calculated, at 0 K. Heat that the spins carry is left out, and so is their scattering of phonons. That scattering would lower the lattice's part, above all where the spins are disordered. In our test at 300 K, MnF₂, MnO and MnTe, and NiO and Fe₂O₃ with a U, came out at 0.7 to 1.4 times their measured conductivities, but Cr₂O₃ at 3.4 times.", "The strongest bonds set the cubic forces' share, which says little of a loosely held atom.", "The carriers' medians are weighted by the heat that each mode carries, and that of the free path needn't be the product of the other two. These medians follow whichever modes still carry the heat, so more scattering can raise them.", "Branches are counted from the lowest at each wavevector.", "The phonons' mesh has 125 wavevectors, and a listed mode's share of the heat is that of all its equivalent wavevectors together. The modes nearest Γ also stand for the longer waves that the mesh misses, so their shares, and those of the lowest frequencies, depend on the mesh.", "Tunnelling between branches is in the conductivity, and is left out of the shares of the heat and of the medians.", "The grains' walls are taken to scatter every phonon. The values by axis within one grain have the bulk crystal's tunnelling.", "This cell is nearly made up of copies of a smaller one, whose branches it folds together, so tunnelling's share isn't settled. In our test, on structures that a learned potential relaxed and with its forces, practically pure MgO, Si and AlN in cells of 16 to 64 atoms got 11 to 25% less conductivity than in their own cells, and up to 22% of it counted as tunnelling, against under 1%.", "An element's sites are numbered in the order in which the structure lists them.", "The heat capacity and the diffusivity too are the vibrations' alone.", "Wavevectors q are in the reciprocal axes of the conventional cell.", "The remaining notes are on the crystal's structure and ground state.", "r²SCAN+U can choose the wrong magnetic order, or give one to a crystal that really has none.", "A U can give moments to a compound with one d electron that really has none, as it does the metal SrVO₃, and VO₂, whose ions really pair."], "caution": "The crystal's structure or ground state is in some doubt; see the notes after the results.", "values": {"conductivity_W_per_m_K": 4.4, "conductivity_by_axis_W_per_m_K": {"a": 3.7, "b": 3.7, "c": 5.7}, "isotopically_pure_conductivity_W_per_m_K": 4.4, "conductivity_in_100_nm_grains_W_per_m_K": 3.4, "conductivity_by_axis_within_one_100_nm_grain_W_per_m_K": {"a": 2.9, "b": 2.9, "c": 4.2}, "frequency_below_which_heat_is_carried_in_100_nm_grains_cm-1": {"50%": 93, "90%": 401}, "percent_of_heat_by_the_lowest_three_branches_in_100_nm_grains": 55, "lattice_thermal_diffusivity_mm2_per_s": 1.3, "isochoric_heat_capacity_MJ_per_m3_K": 3.31, "heat_carriers": {"median_free_path_nm": 25, "median_speed_km_per_s": 3.6, "median_lifetime_ps": 5.0, "percent_of_heat_capacity_that_carries_half_the_heat": 0.45}, "frequency_below_which_heat_is_carried_cm-1": {"50%": 78, "90%": 312}, "percent_of_heat_by_frequency_cm-1": {"0 to 100": 66, "100 to 200": 16, "200 to 300": 8, "300 to 400": 3, "400 to 500": 2, "500 to 600": 2, "over 600": 3}, "percent_of_heat_by_branch": {"1": 30, "2": 19, "3": 18, "4": 5, "5": 1, "6": 2, "7 to 144": 25}, "modes_that_carry_the_most_heat": [{"branch": 1, "at": "q = (1/5, 0, 0)", "equivalent_wavevectors": 4, "frequency_cm-1": 28, "speed_km_per_s": 3.6, "lifetime_ps": 56, "percent_of_heat": 8.9}, {"branch": 3, "at": "q = (1/5, 0, 1/5)", "equivalent_wavevectors": 8, "frequency_cm-1": 93, "speed_km_per_s": 7.7, "lifetime_ps": 5.9, "percent_of_heat": 8.0}, {"branch": 2, "at": "q = (0, 0, 1/5)", "equivalent_wavevectors": 2, "frequency_cm-1": 31, "speed_km_per_s": 3.8, "lifetime_ps": 50, "percent_of_heat": 5.3}, {"branch": 1, "at": "q = (0, 0, 1/5)", "equivalent_wavevectors": 2, "frequency_cm-1": 31, "speed_km_per_s": 3.8, "lifetime_ps": 50, "percent_of_heat": 5.3}, {"branch": 2, "at": "q = (1/5, 1/5, 0)", "equivalent_wavevectors": 4, "frequency_cm-1": 38, "speed_km_per_s": 3.2, "lifetime_ps": 32, "percent_of_heat": 3.6}, {"branch": 1, "at": "q = (1/5, 1/5, 1/5)", "equivalent_wavevectors": 8, "frequency_cm-1": 50, "speed_km_per_s": 3.7, "lifetime_ps": 11, "percent_of_heat": 3.1}, {"branch": 3, "at": "q = (1/5, 0, 0)", "equivalent_wavevectors": 4, "frequency_cm-1": 56, "speed_km_per_s": 6.9, "lifetime_ps": 5.0, "percent_of_heat": 3.0}, {"branch": 3, "at": "q = (0, 0, 1/5)", "equivalent_wavevectors": 2, "frequency_cm-1": 75, "speed_km_per_s": 8.1, "lifetime_ps": 4.9, "percent_of_heat": 2.3}], "heat_capacity_weighted_anharmonic_linewidth_percent_of_frequency": 3.2, "cubic_forces_at_classical_thermal_displacements_percent_of_harmonic": 23, "four_phonon_percent_of_heat_carrying_phonons_scattering": 11, "tunnelling_percent_of_conductivity": null}, "structure": {"origin_choice": 2, "cell": {"a": 8.463, "c": 7.63}, "sites": [["V", "16g", 0.0475, 0.7272, 0.1256], ["O", "16g", 0.0905, 0.0889, 0.3757], ["O", "16g", 0.0981, 0.744, 0.3756]], "relaxed_in": "r²SCAN+U (U = 1 eV on V)", "starting_structure": "a calculated one from the Materials Project"}, "ground_state": {"method": "r²SCAN+U", "program": "dft", "energy_above_hull_meV_per_atom": 15, "magnetic_order": "antiferromagnetic"}, "notes_on_the_results": {"notes": ["The conductivity would be 10% higher without four-phonon scattering, and unchanged in the relaxation-time approximation.", "Our own correction for the longest sound waves, which phono3py's mesh samples poorly, gives 14% of the conductivity.", "Tunnelling isn't calculated again for the mean values without four-phonon scattering, with one isotope of each element and in grains, but is held at 0.95 W/(m K).", "By the fitted force constants, the lowest optical mode at Γ is 95 cm⁻¹, moving the atoms mostly perpendicular to c, with 78% of its kinetic energy on O (63% on O1 and 15% on O2) and 22% on V; and the lowest mode of the waves that double the cell, at M, is 71 cm⁻¹, moving the atoms mostly along c, with 63% of its kinetic energy on V and 37% on O (20% on O2 and 17% on O1).", "A separate calculation of its harmonic spectrum, by frozen waves, found no imaginary mode at its own wavevectors.", "The remaining notes are on the crystal's structure and ground state.", "The crystal lies 15 meV per atom above another structure of this formula, one from our own calculations in space group P2_1/c.", "Another structure of this formula, a measured one (COD 3000344) in space group P2_1/c, lies 6 meV per atom below the crystal."]}, "run_times": {"this_property": ["Drawing of randomly displaced supercells: 4 s on 4 vCPUs (AMD EPYC).", "r²SCAN+U single point, 34 runs (spin-polarised): from 86 s (144 atoms, 4 k-points) to 9.4 min (240 atoms, 2×2×2 k-mesh) on 16 vCPUs (AMD EPYC), summing to 2.2 h.", "PBEsol+U single point, 4 runs (48 atoms, spin-polarised): from 8 s (3×3×3 k-mesh) to 39 s (128 k-points) on 16 vCPUs (AMD EPYC), summing to 87 s.", "PBEsol+U search for the lowest filling of the orbitals (48 atoms, 4 k-points, spin-polarised, light settings): 40 s on 4 vCPUs (AMD EPYC).", "PBEsol+U relaxation, 2 runs (48 atoms, spin-polarised): 23 s (36 k-points, 2 steps) and 26 s (3×3×3 k-mesh, 6 steps) on 16 vCPUs (AMD EPYC).", "PBEsol+U single point with band energies, 2 runs (48 atoms, 5×5×5 k-mesh, spin-polarised): 38 s (bands at 22 k-points) and 52 s (bands at 53 k-points) on 16 vCPUs (AMD EPYC).", "PBEsol+U DFPT permittivity and Born charges with their ground state (48 atoms, 54 k-points, 96-point k-mesh for the field's response in a reduced basis, spin-polarised): 16 min on 32 vCPUs (AMD EPYC).", "phono3py and FourPhonon, phonon Boltzmann transport with three-phonon scattering and randomly sampled four-phonon processes, after a fit of force constants to given forces (48 atoms, 125 three-phonon q-points): 5.7 min on 16 vCPUs (Intel Xeon).", "Together these used 46 vCPU-hours."]}}